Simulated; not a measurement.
{"formula": "CuAsSe", "space_group": "Pbcn", "property": "vacancy", "of": {"defect": "Cu vacancy", "site": ["Cu", "8d", 0.1684, 0.4759, 0.3056], "charge": 0}, "method": {"name": "r²SCAN supercell, relaxed in a fixed cell", "program": "dft", "known_error": "In 25 pure metals the vacancy's energy was 0.3 eV from the measured one on average and up to 1.1 eV off, and five vacancies other than O's in compounds with a gap were 0.2 to 1.1 eV too low; no alloy or metallic compound was checked, and of magnetic compounds only two oxides, whose O vacancies were 0.3 and 0.9 eV too high."}, "notes": ["It is in a supercell of 144 atoms that repeats every 13.6 Å.", "This functional tends to spread holes that may really be localised, with a distortion and a deep level, and no starting structure was made to localise a single one.", "Only the neutral defect was calculated, though in a crystal with a gap a charged one may cost less.", "An element's sites are numbered in the order in which the structure lists them.", "The remaining notes are on the crystal's structure and ground state.", "r²SCAN puts Cu's and Ag's filled d levels too high, so such a compound's gap is typically 0.6 to 1.1 eV too narrow, and can close."], "caution": "Some of these results are doubtful; see the notes after them.", "values": {"formation_energy_with_its_atom_put_in_its_element_eV": -0.11, "the_same_with_no_atom_moved_eV": 0.07, "element_as": "fcc Cu (space group Fm-3m)", "change_of_net_moment_muB": null}, "structure": {"cell": {"a": 11.785, "b": 6.786, "c": 19.265}, "sites": [["Cu", "8d", 0.1674, 0.1843, 0.1396], ["Cu", "8d", 0.1684, 0.4759, 0.3056], ["Cu", "8d", 0.1699, 0.1426, 0.4714], ["As", "8d", 0.015, 0.0024, 0.684], ["As", "8d", 0.016, 0.3511, 0.8539], ["As", "8d", 0.0167, 0.3225, 0.5169], ["Se", "8d", 0.1656, 0.1434, 0.3471], ["Se", "8d", 0.1661, 0.4819, 0.6814], ["Se", "8d", 0.1665, 0.1874, 0.0152]], "relaxed_in": "r²SCAN", "starting_structure": "a measured one from the Crystallography Open Database"}, "ground_state": {"method": "r²SCAN", "program": "dft", "energy_above_hull_meV_per_atom": 0, "magnetic_order": "none"}, "notes_on_the_results": {"notes": ["Of the sites that DFT relaxed, the cheapest is Cu2. Since its energy is below zero, the perfect crystal would give up some Cu to the element.", "Relaxing moves the nearest atoms: 1 As by 0.15 Å inwards; 3 Se by 0.10 Å inwards on average.", "It has no moment in this cell, where both spins share an odd number of electrons equally, though a lone vacancy would have at least one unpaired. The crystal's gap in r²SCAN is 0.08 eV, and the vacancy leaves 1.0 holes in the valence band or near it. Electrons or holes crowd the band of so small a cell, and an estimate of that, 0.17 eV, has been taken off the energy. Even so, the vacancy's energy can lie 0.5 eV from a lone one's.", "A learned potential (PET-OMat) gave DFT its first guesses, and found no other low minimum by pushing the atoms around this vacancy. Also relaxed: Cu3, 0.06 eV higher (its largest move is Se's 0.14 Å); Cu1, 0.09 eV higher (its largest move is Se's 0.14 Å)."]}, "run_times": {"this_property": ["Choice of a supercell: 2 s on 16 vCPUs (AMD EPYC).", "The learned potential PET-OMat, relaxations of a supercell with a vacancy (143 atoms, 3 defect positions): 1.9 min on 16 vCPUs (Intel Xeon).", "r²SCAN relaxation in a fixed cell, 3 runs (8 k-points): from 2.9 min (144 atoms, 5 steps) to 6.5 min (143 atoms, 6 steps) on 16 vCPUs, summing to 14 min.", "r²SCAN relaxation in a fixed cell (143 atoms, 8 k-points, 6 steps): 10 s on one H100 GPU.", "r²SCAN single point, 8 runs (143 atoms): from 2.3 min (8 k-points) to 15 min (48 k-points) on 16 vCPUs (AMD EPYC), summing to 63 min.", "r²SCAN single point, 5 runs: from 6 s (72 atoms, 96 k-points) to 22 s (143 atoms, 48 k-points) on one H100 GPU, summing to 57 s.", "r²SCAN single point (72 atoms, 16 k-points): 2.2 min on 4 vCPUs (AMD EPYC 9R45).", "Together these used 21 vCPU-hours and 67 s of an H100.", "Its runs, timed or not, include those on the perfect crystal, but not any shared ones behind its element's energy."]}}